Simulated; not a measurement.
{"property": "adsorption energy beyond DFT", "adsorbate": "HfCl4", "adsorbate_name": "hafnium tetrachloride", "adsorbate_formula": "Cl4Hf", "surface": "bare rutile TiO₂(110)", "series": ["Adsorption of compounds of Hf on bare rutile TiO₂(110), changing the ligands", "Adsorption of the compounds MCl4 on bare rutile TiO₂(110), changing the central atom M", "Adsorption of HfCl4 on the bare (110) faces of rutile oxides, changing the metal", "Adsorption of HfCl4 on bare TiO₂ and SrTiO₃, changing the form and face", "Adsorption of HfCl4 on rutile TiO₂(110), changing how the surface is ended"], "definition": "The energy of the slab with one adsorbate, less those of the relaxed clean slab and the free adsorbate, so that a negative one means binding. It has no zero-point, thermal or spin–orbit term.", "slab": "The slab was cut from the bulk crystal, with 3 trilayers, of which the lowest is held. Its back has split water, which stands in for the crystal below. Its cell has 78 O, 12 H and 36 Ti, and one adsorbate on one side, which is 0.87 per nm².", "structures": "A value beyond DFT is from single points on r²SCAN+rVV10's lattice and structures, and not at its own minimum. The structure with the adsorbate is the lowest found in which it stays whole, from poses that learned potentials proposed. Its Hf is bonded to 2 O of the surface; 2 of its Cl are each bonded to 1 Ti of the surface.", "methods": {"RPA": "Exact exchange and the RPA's correlation on PBEsol's orbitals, with PAW, cutoffs of 570 eV for the orbitals and 200 eV for the response, and the DFT code's own corrections for that cutoff and for the mesh. It takes the whole slab, without spin, in a cell 24 Å high, with the k-point (0.5, 0.5), and the free adsorbate in a box. rSE adds renormalised single excitations.", "the functionals": "Plane-wave PAW DFT, with a dipole correction and Gaussian smearing of 0.01 eV, extrapolated to none. r²SCAN+rVV10 relaxed the slabs at a cutoff of 570 eV with a shifted 2×2 mesh. rev-vdW-DF2, RPBE-D3, HSE06-D3 and ωB97M-V are self-consistent single points on those structures, at 510 eV (570 for ωB97M-V). D3 is the dftd3 library's, with zero damping for RPBE and Becke–Johnson damping for HSE06. The free adsorbate is in a box, at Γ. The DFT code's cutoffs are the middle of a smooth edge, and its single points have its search for lower electronic states. The slab's runs have no spin, and that with the adsorbate was tested for a magnetic state."}, "known_errors": {"beyond DFT": "This sort of face and adsorbate is unchecked against measurements. Against 13 measured energies of small molecules on bare TiO₂, RPA+rSE erred by 0.23 eV (29%) on average, nearly all by binding too strongly, which missed our marks; RPA erred by 0.06 eV (8%) on average, which met our marks; r²SCAN+rVV10 erred by 0.14 eV (18%) in the same cases. rSE can overshoot in bonds to a metal with an empty d shell. In 76 adsorptions on covalent faces, mostly weak ones (with a median of 0.4 eV), correcting a cluster to CCSD(T) moved RPA+rSE by 0.03 eV (6%) on average, and the RPA alone lay 0.09 eV (17%) from the result. In tests of convergence alone, a finer mesh or a higher response cutoff moved the RPA by 0.01 eV (1%) on average.", "the functionals": "Against 25 measured energies of small molecules on bare MgO, TiO₂ and ZnO, r²SCAN+rVV10 passed our check. It missed them by 0.12 eV on average (20% of their mean), always binding too strongly, and changes between like cases by 0.08 eV (23%). The other methods' errors in the energies were 9% in rev-vdW-DF2, 17% in RPBE-D3, 24% in HSE06-D3 and 19% in ωB97M-V. None of those adsorbates had Cl or Hf, so this case counts as unchecked. In 76 adsorptions of molecules on silicon and, less often, its oxide and nitride, mostly weak ones, the mean differences from our values corrected to CCSD(T) were 8% (0.05 eV) for r²SCAN+rVV10, 10% for rev-vdW-DF2, 12% for ωB97M-V, 15% for RPBE-D3 and 17% for HSE06-D3. In 70 random cases, two searches that were at least as thorough as this one differed by over 0.05 eV in five (by up to 1.2 eV, or about 50%), and in a sixth only one of them found a minimum with the molecule whole. So a lower structure is missed in a few per cent or more. In 25 cases, 1.3 to 2 times the area moved the energy by 0.02 eV on average (1%), and 0.19 at most. In 27 cases on nine crystalline faces, a slab half as thick again moved it by 0.01 eV on average (1%) and 0.08 at most, but on rutile TiO₂(110) the thickness moved it by up to 0.3 eV (12%)."}, "notes": ["Binding on this face swings with the number of layers. On the bare slab, split water is bound about 0.1 eV (8%) more strongly than the mean for six and seven layers, and NH₃ within 2% of it. The slab's highest filled level lies in its lower half, about 0.3 eV inside the upper half's gap.", "In r²SCAN+rVV10 the search also met a lower product of a reaction, so the whole adsorbate is at best metastable."], "adsorption_energy_eV": {"RPA+rSE": -2.88, "RPA": -1.95, "r²SCAN+rVV10": -2.22, "rev-vdW-DF2": -1.8, "RPBE-D3": -1.48, "HSE06-D3": -2.52, "ωB97M-V": -2.36}, "agreement": "All the methods agree on the sign.", "parts_of_RPA+rSE_eV": {"without_correlation": 0.05, "RPA_correlation": -2.0, "single_excitations": -0.93}, "structure": {"about": "In Å, from the slab's nearest atom, with z along the outward normal.", "cell_ang": [[10.972, 0.0, 0.0], [3.312, 10.46, 0.0], [0.0, 0.0, 31.0]], "adsorbate": ["Hf -1.48 -0.29 1.42", "Cl -0.15 -2.15 2.12", "Cl -1.82 0.21 3.69", "Cl -1.42 2.36 1.19", "Cl -4.02 0.45 1.20"], "nearest_atoms_of_the_slab": ["O 0.00 0.00 0.00", "O -2.20 -1.61 0.00", "Ti -1.73 2.57 -1.20", "Ti -4.13 0.81 -1.20", "O -2.19 0.69 -1.27", "O 0.24 2.47 -1.25", "O -4.63 -1.09 -1.25", "Ti -0.98 -0.97 -1.48", "O -1.26 4.46 -1.10", "O -6.07 0.93 -1.10", "O -3.66 2.69 -1.11", "O 0.15 -2.52 -1.20", "O -3.65 5.18 0.03", "O -6.04 3.43 0.03", "Ti 0.63 4.33 -1.44", "Ti -6.52 -0.90 -1.44", "Ti 1.38 0.85 -1.02", "Ti -3.43 -2.67 -1.03"]}, "run_times": ["the RPA on PBEsol's orbitals, in the DFT code, 2 runs (126 to 131 atoms): 55 to 64 s each on one H200.", "the RPA on PBEsol's orbitals, for the free adsorbate, in the DFT code (5 atoms): 23 s on one H100."]}